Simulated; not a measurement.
{"formula": "Ba2P7Br", "space_group": "P2_1/m", "property": "electronic permittivity and Born charges", "method": {"name": "HSE06 perturbation theory, with the ions held, on the structure from r²SCAN+rVV10", "program": "dft", "known_error": "In our tests of HSE06 on 19 crystals without moments, the electronic permittivity was typically 2% from the measured one, and at worst 35% too low."}, "notes": ["The indices and the reflectance, at normal incidence, hold well below the gap and above the vibrations, and the polarisability is by Clausius and Mossotti's relation. A single permittivity is a mean over directions, and the single index and the reflectance follow from the mean electronic permittivity. The principal indices are listed lowest first, and the birefringence is their spread.", "Tensors have x along a and y in the plane of a and b, and a Born tensor is that of the atom at its site's listed position, with a row for each direction of the field. An element's sites are numbered in the structure's order.", "The structure's stability wasn't tested in HSE06.", "The remaining notes are on the crystal's structure and ground state.", "The gap in r²SCAN+rVV10 is typically 20 to 30% too narrow, by our tests."], "caution": "Some of these results are doubtful; see the notes after them.", "structure": {"cell": {"a": 6.323, "b": 6.851, "c": 11.892, "beta": 95.88}, "sites": [["Ba", "2e", 0.0666, 0.25, 0.352], ["Ba", "2e", 0.2869, 0.25, 0.9543], ["P", "2e", 0.4921, 0.25, 0.551], ["P", "2e", 0.8313, 0.25, 0.5929], ["P", "2e", 0.8328, 0.25, 0.7767], ["P", "4f", 0.3588, 0.079, 0.687], ["P", "4f", 0.3735, 0.5045, 0.1961], ["Br", "2e", 0.8459, 0.25, 0.0853]], "relaxed_in": "r²SCAN+rVV10", "starting_structure": "a calculated one from the Materials Project"}, "values": {"electronic_permittivity": 6.02, "refractive_index": 2.45, "principal_refractive_indices": [2.413, 2.466, 2.479], "birefringence": 0.065, "reflectance_below_the_gap": 0.177, "electronic_polarisability_Å3_per_formula_unit": 38.3, "electronic_permittivity_tensor": [[6.11, 0, -0.1], [0, 6.08, 0], [-0.1, 0, 5.86]], "born_charges_e": [{"site": "Ba1", "mean": 2.93, "tensor": [[3.02, 0, -0.2], [0, 3.26, 0], [0.07, 0, 2.51]]}, {"site": "Ba2", "mean": 2.97, "tensor": [[2.74, 0, -0.43], [0, 2.37, 0], [-0.31, 0, 3.8]]}, {"site": "P1", "mean": -0.18, "tensor": [[0.02, 0, 0.07], [0, 0.09, 0], [-0.15, 0, -0.65]]}, {"site": "P2", "mean": -1.13, "tensor": [[-0.95, 0, 0.21], [0, -1.2, 0], [0.15, 0, -1.22]]}, {"site": "P3", "mean": -0.01, "tensor": [[-0.33, 0, -0.55], [0, 0.11, 0], [-0.39, 0, 0.2]]}, {"site": "P4", "mean": -0.35, "tensor": [[-0.32, -0.59, 0.27], [-0.68, -0.55, -0.04], [0.23, -0.06, -0.16]]}, {"site": "P5", "mean": -1.1, "tensor": [[-1.09, -0.31, 0.19], [-0.31, -0.95, -0.18], [0.11, -0.07, -1.27]]}, {"site": "Br", "mean": -1.69, "tensor": [[-1.67, 0, -0.03], [0, -1.62, 0], [-0.05, 0, -1.79]]}]}, "ground_state": {"method": "r²SCAN+rVV10", "program": "dft", "energy_above_hull_meV_per_atom": 0, "magnetic_order": "none"}, "notes_on_the_results": {"notes": ["Those differ slightly, which adds to the error of any difference between the runs, and can by itself fail a check.", "The field's first k-mesh was too coarse, so HSE06's response is from a finer one."]}, "run_times": {"this_property": ["HSE06 single point (20 atoms, 12 k-points): 18 s on 16 vCPUs (AMD EPYC).", "HSE06 DFPT permittivity and Born charges with their ground state (20 atoms, 12 k-points): 13 min on 32 vCPUs (AMD EPYC).", "r²SCAN DFPT permittivity and Born charges with their ground state (20 atoms, 12 k-points): 54 s on 16 vCPUs (AMD EPYC).", "r²SCAN DFPT permittivity and Born charges with their ground state (20 atoms, 36 k-points, further k-points of its own for the field's response): 53 s on 16 vCPUs (AMD EPYC).", "HSE06 DFPT permittivity and Born charges with their ground state (20 atoms, 36 k-points, further k-points of its own for the field's response): 3.3 min on 32 vCPUs (AMD EPYC).", "Together these used 9.3 vCPU-hours."]}}